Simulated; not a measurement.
{"formula": "AuIn3Ga3Ge2", "space_group": "P-62m", "property": "Bader charges", "method": {"name": "r²SCAN, with Bader's analysis of the density", "program": "our DFT code", "known_error": "In our tests on over 100 crystals, our DFT code's and VASP's mean charges of an element differed by 0.01 e in the median, and by about 0.3 e at most, in perchlorates, where our DFT code's match a calculation with all the electrons."}, "notes": ["A Bader charge is not an oxidation state: in a salt it's usually smaller, and in an alloy it also counts how the atoms share the space.", "Our own script averages the atoms' charges, and gives any maximum of the density on a bond between two like atoms of a non-metal or metalloid to those atoms.", "Electrons between the atoms, as in an electride, count as an atom's unless the density has a maximum there.", "The values leave out spin–orbit coupling."], "values": {"mean_charges_e": {"Au": -1.05, "In": 0.45, "Ga": 0.26, "Ge": -0.55}, "mean_basin_volumes_Å3": {"Au": 24.0, "In": 21.8, "Ga": 17.5, "Ge": 22.6}}, "structure": {"cell": {"a": 7.168, "c": 4.209}, "sites": [["Au", "1a", 0, 0, 0], ["In", "3f", 0.4011, 0, 0], ["Ga", "3g", 0.749, 0, 0.5], ["Ge", "2d", "1/3", "2/3", 0.5]], "relaxed_in": "r²SCAN", "starting_structure": "a calculated one from the Alexandria database"}, "ground_state": {"method": "r²SCAN", "program": "our DFT code", "energy_above_hull_meV_per_atom": 141, "magnetic_order": "none"}, "run_times": {"this_property": ["Our DFT code, r²SCAN single point with Bader charges (9 atoms, 588 k-points): 34 s on 4 vCPUs (AMD EPYC)."]}}